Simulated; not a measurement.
{"material": "amorphous SiO₂/largely crystalline HfO₂ with an oxide layer of 75% Cs and 25% Ga", "family": "dipole layers between amorphous silica and largely crystalline hafnia", "design": {"dopant": "Ga", "codopant": "Cs", "share": 75}, "added_cations_1e14_per_cm2": {"Cs": 5.44, "Ga": 1.81}, "method": "Learned potentials made this structure. NEP89 quenched the two films, and PET-MAD relaxed them, and then, with every mass set to 25 u, melted the middle of the stack at 5000 K, held it at 3200 K for 4.5 ps, cooled it to 1400 K in 9 ps and then to 100 K, and relaxed it. r²SCAN at 500 eV (PAW, Γ point, dipole correction) then relaxed it for up to 12 steps, towards 0.12 eV/Å. Atoms tagged 0 stayed where the potentials put them, and those tagged 2 moved as one body. The undoped stacks' and crystalline oxides' values were calculated beforehand in the DFT code, with the same PAW files. A threshold shift is the vacuum step of a blank, which is the same stack with a layer of HfO₂, less this stack's.", "check_against_measurements": "This method missed its check: for six elements, differences between mean shifts were 0.32 V off, where 0.25 was allowed and predicting no change gives 0.44. That supports a large change's direction, and not its size. The other quantities are unchecked. No measured shift was compared for Cs. No measured shift was compared for Ga.", "limits": "There is no silicon channel, gate metal or fixed charge, and the layer was put at the interface by hand. The potentials have no explicit long-range electrostatics. PET-MAD's energies favour large dipoles more than r²SCAN's do, so it probably exaggerates differences between layers. The slab's free faces can set its gap. The melt's height is fixed by an assumed volume for each oxide, which the added thickness mostly repeats.", "note": "This is one small glass. Its step scatters from glass to glass by 0.6 to 1.2 V, depending on the layer, so only the mean of many is a prediction. A state's shares are as the DFT code divides it among the atoms, and another division would give other shares.", "zero_of_the_shifts": "The blank only adds HfO₂ to HfO₂, which should shift nothing, yet its vacuum step lies 0.26 ± 0.05 V from that of the stack with no layer, for an unknown cause. So the zero of these shifts is unsure by about that much, and those from the blank were mostly more negative than the measured ones.", "threshold_shift_of_all_cells_V": {"mean": -1.679, "standard_error": 0.126, "cells": 123, "mean_from_the_stack_with_no_layer": -1.419}, "r2SCAN": {"vacuum_step_hafnia_less_silica_eV": -1.255, "slab_gap_eV": 3.618, "highest_filled_state_shares": {"O": 0.93, "Si": 0.06, "Hf": 0.0, "Cs": 0.02, "Ga": 0.0}, "lowest_empty_state_shares": {"O": 0.39, "Si": 0.0, "Hf": 0.61, "Cs": 0.0, "Ga": 0.0}, "threshold_shift_V": -0.128, "largest_force_left_eV_per_angstrom": 0.076, "dopants": {"Cs": {"effective_coordination_number": 7.25, "oxygen_bond_angstrom": 3.134, "share_of_its_oxygens_on_Si": 0.66, "share_of_its_oxygens_on_Hf": 0.34}, "Ga": {"effective_coordination_number": 3.88, "oxygen_bond_angstrom": 1.89, "share_of_its_oxygens_on_Si": 0.0, "share_of_its_oxygens_on_Hf": 0.86}}, "Si_O_Si_bridges": 47, "oxygens_on_one_Si": 3, "O_O_bonds": 0}, "structure_from_the_learned_potentials": {"cell_angstrom": [10.5, 10.5, 30.0], "elements": "O O O O O O O O Si O Si O O O Si O Si O O Si O Si O O Si Si Si O O O Si O O O Si O Si O O O Si O O O O O O O O Si Si Si Si O Si O O O O Si O O Si O Si O Si O O O Si Si Hf O O Hf Hf O O O O Hf O O O O O Hf O Hf O O O O Hf O O Hf O Hf O Hf O O O O O O Hf O O O O Hf Hf Hf O Hf O O Hf O O O Hf O Hf O O O Hf Hf O O Hf O Hf O O O Hf O Hf O Cs O O Cs O O Ga Ga Cs O O Cs Cs Cs", "tags": "00101010110110110010100000011110010101010110100010100010111100111010101121212222121221211112112121121212221122221211212211212212212211211112121111111111111111", "positions_angstrom": [[5.346, 7.885, 5.508], [6.791, 5.822, 5.909], [7.509, 9.476, 10.508], [0.037, 2.566, 6.724], [6.708, 6.656, 12.032], [3.437, 4.273, 8.143], [8.996, 5.653, 12.108], [1.665, 0.792, 5.756], [3.826, 9.187, 11.086], [6.377, 1.194, 10.125], [1.586, 2.216, 6.518], [7.402, 4.868, 10.104], [0.11, 9.178, 10.773], [2.336, 8.826, 7.254], [7.63, 0.325, 9.605], [1.815, 3.307, 10.054], [7.77, 0.373, 6.357], [4.191, 5.452, 5.884], [7.0, 3.99, 12.596], [1.474, 7.513, 7.731], [5.197, 2.216, 12.18], [8.383, 5.905, 6.178], [7.542, 0.557, 7.952], [5.347, 9.317, 7.704], [9.937, 8.491, 5.968], [5.214, 8.133, 8.819], [2.143, 9.734, 5.893], [0.278, 3.871, 11.966], [5.078, 8.692, 11.952], [3.87, 8.529, 9.61], [10.097, 0.185, 11.256], [5.153, 6.782, 7.904], [8.458, 3.424, 8.043], [2.6, 2.896, 12.601], [2.932, 2.97, 8.958], [3.891, 0.287, 10.95], [5.375, 6.476, 6.307], [7.342, 8.941, 12.906], [8.534, 5.994, 7.803], [2.433, 8.551, 11.658], [9.028, 3.075, 6.546], [7.336, 1.249, 13.31], [9.944, 5.021, 9.707], [8.937, 9.77, 6.058], [0.778, 6.547, 11.532], [9.098, 7.178, 5.431], [3.725, 9.862, 5.452], [1.899, 6.135, 6.951], [9.109, 0.825, 10.117], [8.52, 4.809, 8.914], [6.646, 8.314, 11.461], [2.922, 4.879, 6.712], [5.168, 9.394, 6.076], [10.449, 7.977, 7.423], [8.032, 10.273, 13.523], [0.84, 8.941, 5.189], [6.246, 7.655, 9.92], [0.802, 1.248, 11.411], [9.482, 10.455, 12.753], [1.439, 2.754, 11.583], [6.382, 10.398, 5.643], [2.355, 1.893, 7.904], [1.173, 7.962, 10.785], [4.268, 2.524, 9.716], [6.325, 2.587, 13.289], [8.192, 1.866, 5.849], [4.946, 1.517, 10.773], [2.261, 3.598, 5.92], [1.562, 7.372, 9.329], [8.988, 4.465, 5.694], [10.305, 5.237, 11.272], [7.476, 5.266, 11.715], [4.003, 2.43, 24.386], [7.278, 9.607, 18.751], [2.714, 4.183, 24.756], [5.976, 7.713, 18.837], [1.338, 4.182, 23.286], [0.215, 9.432, 22.989], [7.995, 5.925, 22.795], [7.99, 9.427, 22.795], [4.287, 4.745, 17.462], [4.0, 9.43, 24.386], [4.715, 6.19, 19.724], [5.468, 5.931, 22.988], [5.154, 7.68, 24.807], [6.739, 4.294, 21.226], [2.742, 9.43, 22.803], [8.104, 5.761, 20.663], [8.519, 5.678, 15.588], [0.288, 4.29, 19.374], [7.332, 7.711, 17.158], [7.96, 7.679, 24.747], [6.754, 0.682, 21.198], [1.859, 5.68, 19.14], [1.337, 7.683, 23.288], [9.905, 9.112, 19.935], [2.709, 0.68, 24.757], [3.087, 9.576, 20.62], [1.995, 7.622, 20.91], [4.005, 5.93, 24.384], [1.453, 0.626, 21.194], [6.589, 4.182, 23.281], [3.946, 3.854, 20.267], [10.4, 7.683, 24.811], [5.156, 4.181, 24.808], [2.712, 7.683, 24.759], [9.128, 3.898, 20.432], [9.842, 6.291, 19.688], [9.248, 9.43, 24.379], [2.745, 5.934, 22.802], [0.218, 2.432, 22.99], [5.464, 9.432, 22.991], [1.206, 2.401, 19.198], [9.25, 2.431, 24.379], [2.669, 2.353, 20.687], [8.545, 9.357, 17.071], [5.151, 0.681, 24.81], [0.261, 0.442, 19.336], [7.958, 0.683, 24.744], [10.398, 0.681, 24.808], [0.864, 7.652, 18.927], [4.74, 8.83, 19.996], [7.961, 4.184, 24.756], [9.993, 4.501, 17.633], [6.581, 0.682, 23.278], [7.992, 2.439, 22.795], [8.071, 9.674, 20.608], [0.221, 5.933, 22.995], [10.403, 4.18, 24.81], [3.836, 0.9, 20.178], [1.335, 0.682, 23.286], [9.25, 5.929, 24.381], [9.863, 0.284, 17.576], [9.889, 7.866, 17.374], [6.584, 7.682, 23.278], [7.257, 7.69, 20.907], [3.042, 5.712, 20.741], [9.053, 1.06, 20.218], [4.702, 7.666, 17.381], [2.743, 2.428, 22.804], [8.711, 6.121, 17.365], [5.466, 2.432, 22.99], [7.564, 2.48, 20.559], [1.916, 7.24, 17.245], [2.994, 3.2, 15.27], [8.271, 9.97, 15.136], [1.548, 4.214, 21.218], [5.026, 0.803, 17.548], [5.812, 2.913, 14.73], [7.14, 5.76, 18.854], [3.448, 6.359, 17.621], [5.327, 4.408, 18.999], [9.044, 2.806, 15.465], [1.82, 9.533, 19.014], [6.458, 2.926, 18.984], [0.168, 7.46, 14.422], [5.865, 6.426, 14.9], [3.997, 5.382, 11.154]]}, "structure_after_r2SCAN": {"cell_angstrom": [10.5, 10.5, 30.0], "elements": "O O O O O O O O Si O Si O O O Si O Si O O Si O Si O O Si Si Si O O O Si O O O Si O Si O O O Si O O O O O O O O Si Si Si Si O Si O O O O Si O O Si O Si O Si O O O Si Si Hf O O Hf Hf O O O O Hf O O O O O Hf O Hf O O O O Hf O O Hf O Hf O Hf O O O O O O Hf O O O O Hf Hf Hf O Hf O O Hf O O O Hf O Hf O O O Hf Hf O O Hf O Hf O O O Hf O Hf O Cs O O Cs O O Ga Ga Cs O O Cs Cs Cs", "tags": "00101010110110110010100000011110010101010110100010100010111100111010101121212222121221211112112121121212221122221211212211212212212211211112121111111111111111", "positions_angstrom": [[5.346, 7.885, 5.508], [6.791, 5.822, 5.909], [7.662, 9.476, 10.442], [0.037, 2.566, 6.724], [6.916, 6.866, 12.01], [3.437, 4.273, 8.143], [9.046, 5.591, 12.14], [1.665, 0.792, 5.756], [3.848, 9.208, 11.08], [6.418, 1.152, 10.158], [1.586, 2.216, 6.518], [7.412, 4.945, 10.108], [0.164, 9.21, 10.726], [2.336, 8.826, 7.254], [7.692, 0.348, 9.582], [1.897, 3.37, 10.1], [7.77, 0.373, 6.357], [4.191, 5.452, 5.884], [6.864, 4.226, 12.6], [1.474, 7.513, 7.731], [5.189, 2.375, 12.076], [8.383, 5.905, 6.178], [7.542, 0.557, 7.952], [5.347, 9.317, 7.704], [9.937, 8.491, 5.968], [5.214, 8.133, 8.819], [2.143, 9.734, 5.893], [0.318, 3.863, 11.961], [5.11, 8.712, 11.928], [3.874, 8.551, 9.604], [10.172, 0.24, 11.151], [5.153, 6.782, 7.904], [8.458, 3.424, 8.043], [2.606, 2.887, 12.679], [2.932, 2.97, 8.958], [3.926, 0.31, 10.983], [5.375, 6.476, 6.307], [7.298, 9.258, 12.858], [8.534, 5.994, 7.803], [2.46, 8.553, 11.655], [9.028, 3.075, 6.546], [7.426, 1.553, 13.087], [9.95, 5.003, 9.708], [8.937, 9.77, 6.058], [0.785, 6.564, 11.519], [9.098, 7.178, 5.431], [3.725, 9.862, 5.452], [1.899, 6.135, 6.951], [9.182, 0.881, 10.019], [8.52, 4.809, 8.914], [6.713, 8.452, 11.425], [2.922, 4.879, 6.712], [5.168, 9.394, 6.076], [10.449, 7.977, 7.423], [8.068, 10.58, 13.39], [0.84, 8.941, 5.189], [6.269, 7.739, 9.91], [0.908, 1.263, 11.302], [9.527, 10.601, 12.634], [1.499, 2.764, 11.603], [6.382, 10.398, 5.643], [2.355, 1.893, 7.904], [1.201, 7.968, 10.767], [4.298, 2.467, 9.622], [6.288, 2.758, 13.206], [8.192, 1.866, 5.849], [4.974, 1.536, 10.741], [2.261, 3.598, 5.92], [1.59, 7.363, 9.322], [8.988, 4.465, 5.694], [10.338, 5.228, 11.269], [7.514, 5.4, 11.705], [4.192, 3.277, 24.068], [7.37, 10.438, 18.492], [2.903, 5.03, 24.438], [6.104, 8.526, 18.603], [1.526, 5.029, 22.968], [0.404, 10.279, 22.671], [8.184, 6.772, 22.477], [8.178, 10.274, 22.477], [4.458, 5.61, 17.145], [4.188, 10.277, 24.068], [4.88, 7.004, 19.454], [5.657, 6.778, 22.67], [5.342, 8.527, 24.489], [6.915, 5.115, 20.919], [2.93, 10.277, 22.485], [8.274, 6.576, 20.356], [8.502, 6.376, 15.308], [0.451, 5.134, 19.046], [7.476, 8.475, 16.978], [8.148, 8.526, 24.429], [6.923, 1.526, 20.888], [2.039, 6.535, 18.791], [1.525, 8.53, 22.97], [9.99, 9.935, 19.463], [2.897, 1.527, 24.44], [3.212, 10.421, 20.31], [2.117, 8.457, 20.604], [4.194, 6.777, 24.066], [1.597, 1.472, 20.872], [6.777, 5.029, 22.963], [4.088, 4.687, 19.928], [10.589, 8.53, 24.493], [5.344, 5.028, 24.49], [2.9, 8.53, 24.441], [9.289, 4.715, 20.084], [10.014, 7.102, 19.394], [9.437, 10.277, 24.061], [2.934, 6.781, 22.484], [0.406, 3.279, 22.672], [5.653, 10.279, 22.673], [1.36, 3.237, 18.861], [9.439, 3.278, 24.061], [2.827, 3.187, 20.357], [8.724, 10.094, 16.926], [5.34, 1.528, 24.492], [0.413, 1.299, 18.97], [8.147, 1.53, 24.426], [10.587, 1.528, 24.49], [1.001, 8.484, 18.575], [4.866, 9.64, 19.767], [8.15, 5.03, 24.438], [10.183, 5.314, 17.294], [6.77, 1.529, 22.96], [8.18, 3.286, 22.478], [8.219, 10.519, 20.303], [0.409, 6.78, 22.677], [10.591, 5.027, 24.492], [3.97, 1.731, 19.837], [1.523, 1.529, 22.968], [9.438, 6.776, 24.064], [10.042, 1.12, 17.212], [10.034, 8.57, 17.043], [6.773, 8.529, 22.96], [7.419, 8.516, 20.597], [3.185, 6.562, 20.427], [9.217, 1.878, 19.887], [4.814, 8.535, 17.16], [2.932, 3.275, 22.486], [8.795, 6.85, 17.054], [5.654, 3.279, 22.672], [7.726, 3.309, 20.228], [2.067, 8.102, 16.901], [3.0, 3.738, 15.268], [8.342, 10.462, 14.995], [1.712, 5.065, 20.888], [5.197, 1.446, 17.152], [5.771, 2.966, 14.664], [7.269, 6.511, 18.58], [3.576, 7.2, 17.326], [5.49, 5.23, 18.687], [9.148, 3.533, 15.062], [1.947, 10.364, 18.695], [6.607, 3.736, 18.666], [0.464, 8.136, 14.285], [5.87, 7.24, 14.72], [4.098, 5.366, 11.144]]}, "run_times": ["melt and quench of 2 cells with the learned potential PET-MAD, 64 runs (158 atoms): 3,193 to 6,081 s each on 4 vCPUs (AMD EPYC).", "r²SCAN relaxation, 125 runs (158 atoms): 126 to 1,366 s each on 16 vCPUs (AMD EPYC, Intel Xeon).", "HSE06 single point, 4 runs (158 atoms): 643 to 978 s each on 16 vCPUs (AMD EPYC, Intel Xeon)."]}